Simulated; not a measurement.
{"formula": "CsOsC3O3Cl3", "space_group": "P2_1/c", "property": "Mössbauer parameters", "of": {"nucleus": "189Os"}, "method": {"name": "r²SCAN", "program": "dft", "known_error": "These runs use's own PAW data, which differ from the ground state's."}, "notes": ["The parameters are for atoms at rest. Velocities are for the γ ray of 36.2 keV. The coupling is eQVzz, for the ground level's tabulated quadrupole moment Q of +860 mb (Stone, IAEA, INDC(NDS)-0833, 2021).", "The isomer shift is against a source of ¹⁸⁹Ir, from the density at the nucleus by a straight line that is fitted to the measured shifts of 5 sites. So few sites, none of them in an alloy, make the known error itself unsure, and three of them are complex ions, which we calculated in salts of our own choice. We haven't compared this nucleus's calculated couplings with measured ones.", "Spin–orbit coupling is left out, which can move the gradients at and beside Os. In our tests it moved some heavy elements' by next to nothing, and Bi's in Bi₂Se₃ by over half.", "The remaining notes are on the crystal's structure and ground state.", "The gap in r²SCAN is typically 20 to 30% too narrow, by our tests.", "With spin–orbit coupling a gap in r²SCAN is usually too narrow, so it needn't be nearer the real one than the gap without."], "caution": "The crystal's structure or ground state is in some doubt; see the notes after the results.", "values": {"sites": {"Os": {"isomer_shift_mm_per_s": -0.04, "quadrupole_coupling_mm_per_s": 4.75, "Vzz_1e21_V_per_m2": 6.67, "asymmetry": 0.24, "Vzz_axis": "at 53° to its shortest bond (to C)"}}}, "structure": {"cell": {"a": 9.991, "b": 9.398, "c": 11.147, "beta": 90.22}, "sites": [["Cs", "4e", 0.1215, 0.2495, 0.043], ["Os", "4e", 0.2943, 0.6193, 0.7885], ["C", "4e", 0.2739, 0.6813, 0.2909], ["C", "4e", 0.3696, 0.622, 0.6339], ["C", "4e", 0.4635, 0.6275, 0.8632], ["O", "4e", 0.2625, 0.5604, 0.2954], ["O", "4e", 0.4166, 0.6208, 0.5406], ["O", "4e", 0.4351, 0.1276, 0.5894], ["Cl", "4e", 0.0694, 0.5873, 0.7046], ["Cl", "4e", 0.1932, 0.6066, 0.9872], ["Cl", "4e", 0.3154, 0.1404, 0.2917]], "relaxed_in": "r²SCAN", "starting_structure": "a measured one from the Crystallography Open Database"}, "ground_state": {"method": "r²SCAN", "program": "dft", "energy_above_hull_meV_per_atom": 6, "magnetic_order": "none"}, "notes_on_the_results": {"notes": ["By Löwdin's projections in the DFT code, Os's d orbitals hold 6.64 electrons, and dxy + dx²−y² − (dxz + dyz)/2 − dz² is +0.05, with z along the axis of Vzz. These counts move charge from anions to cations, so they compare only between sites with like neighbours, and to about 0.03 electron. A positive imbalance makes Vzz more positive, but uneven p orbitals, which aren't counted, often outweigh it.", "The remaining notes are on the crystal's structure and ground state.", "The ground state's band edges weren't searched for again with spin–orbit coupling, so its gap with that may be too wide."]}, "run_times": {"this_property": ["r²SCAN single point with electric field gradients (44 atoms, 48 k-points): 2.6 min on 4 vCPUs (Intel Xeon).", "r²SCAN single point (44 atoms, 48 k-points): 47 s on 16 vCPUs (AMD EPYC).", "Together these used 23 vCPU-minutes."]}}